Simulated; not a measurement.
{"formula": "KTlO2", "space_group": "R-3m", "property": "point defect", "of": {"defect": "Tl vacancy"}, "method": {"name": "HSE06 supercell at one k-point, with the atoms held where r²SCAN left them after a search in PBEsol, and corrected for its size", "program": "VASP 6.6.1, with our DFT code for the band gap and the permittivities, and pydefect 0.10.1 for the correction"}, "notes": ["Charges from +3 to −3 were calculated, in a supercell of 64 atoms whose images lie 10.0 Å apart. There, at one mean-value k-point, away from Γ, VASP relaxed 32 defect structures with PBEsol, and then, with r²SCAN, the best at each charge that the defect held. A relaxation stops, often at its first step in the second functional, once it is predicted to gain under 4 meV more in the first or 8 meV in the second, and that gain is counted. One that runs out of steps may have up to 50 meV left. The size correction (after Kumagai and Oba) uses a static permittivity of 7.9 to 15.1 by axis.", "At a charge of −1 or above, the vacancy's holes can bond the anions around it in many ways. So further starting structures brought those anions together, or moved one towards the empty site. The most promising new structures, if any, were also relaxed in r²SCAN, and count where it finds them clearly lower. A still lower one isn't ruled out.", "Only the nearest neighbours are listed, so longer bonds may be left out.", "The remaining notes are on the crystal's structure and ground state.", "The gap in r²SCAN is typically 20 to 30% too narrow, by our tests."], "caution": "Some of these results are doubtful; see the notes after them.", "values": {"host_band_gap_eV": 2.08, "stable_charges": null, "transition_levels": [{"charges": "+2/+1", "above_valence_band_eV": 0.95, "below_conduction_band_eV": 1.13}, {"charges": "+1/-3", "above_valence_band_eV": null, "below_conduction_band_eV": null}]}, "structure": {"cell": {"a": 3.449, "c": 18.302}, "sites": [["K", "3a", 0, 0, 0], ["Tl", "3b", 0, 0, 0.5], ["O", "6c", 0, 0, 0.232]], "relaxed_in": "r²SCAN", "starting_structure": "a calculated one from the Materials Project"}, "ground_state": {"method": "r²SCAN", "program": "our DFT code", "energy_above_hull_meV_per_atom": 0, "magnetic_order": "none"}, "notes_on_the_results": {"notes": ["VASP then ran HSE06 on six of the defect's structures and on the perfect cell, with the atoms held. Those are the states that were stable in r²SCAN or might become so, and the hybrid hasn't tested any other charge. The valence-band top is the perfect cell's highest level, moved by r²SCAN's step from its k-point to the true top, and the gap of 2.1 eV is HSE06's by our DFT code. These values leave out spin–orbit coupling, which narrows the ground state's gap by 0.05 eV.", "As the Fermi level rises through the gap, the defect's charge seems to go from +2 to +1, then −3. (+2/+1) lies 0.95 eV above the valence-band top and 1.13 eV below the conduction-band bottom. (+1/−3) isn't settled: at a charge of 0, the search for a trapped electron found only one that has at most a quarter of its orbital on any one atom, and whose depth this method can't give. The charge of −3 may not be stable at all, since the state at a charge of 0 may lie lower.", "Counting from the valence-band top, the study from r²SCAN's energies, in the same gap, has (+2/+1) at 0.88 eV; (+1/−3) unsettled at 1.55 eV.", "At a charge of −3, its 6 nearest O (at first 2.32 Å away) move about 0.2 Å outwards. At a charge of +1, one O atom nearby moves 2.3 Å, into the empty site, and then has 2 O at 1.48 Å. At a charge of +2, with one unpaired electron and 91% of the atoms' spin on three O, one O atom nearby moves 2.5 Å, into the empty site, and then has 2 O at 1.37 Å.", "At a charge of +2, HSE06 leaves a force of 1.7 eV/Å, net of any in the perfect cell, on an atom, so that state might gain up to some tenths of an eV by relaxing.", "These further numbers aren't settled. By HSE06's own states, at +3, +2, +1, −1, −2 and −3, (+1/−3) lies 0.46 eV below the conduction-band bottom.", "The study in r²SCAN has these doubts, which the hybrid hasn't tested. With the Fermi level at the conduction-band bottom, K on Tl's site and a distant vacancy of K together cost 1.1 eV less, so there this vacancy may turn into such a pair."], "on_the_method": {"known_error": "This sort of defect wasn't checked systematically, but donors' levels deeper than 0.1 eV were 0.3 eV from measured ones on average, and anion vacancies' 0.5 eV."}}, "run_times": {"this_property": ["Our DFT code, r²SCAN single point (4 atoms, 196 k-points): 5 s on 4 vCPUs (AMD EPYC).", "Our DFT code, HSE06 single point (4 atoms, 256 k-points): 10 s on 16 vCPUs (AMD EPYC).", "Our DFT code, r²SCAN single point with band energies (4 atoms, 432 k-points, bands at 4 k-points): 5 s on 4 vCPUs (AMD EPYC).", "Our DFT code, r²SCAN DFPT Γ-point phonons, permittivity and Born charges with their ground state (4 atoms, 432 k-points, further k-points of its own for the field's response): 13 s on 16 vCPUs (AMD EPYC).", "pydefect, finite-size charge corrections, 52 runs: 2 to 5 s each on 4 vCPUs, summing to 2.3 min.", "Its runs, timed or not, include those on the perfect crystal, and the semilocal search for the defect's structures."]}}